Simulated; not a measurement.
{"material": "amorphous SiO₂/largely crystalline HfO₂ with an oxide layer of 50% Na and 50% Tc, at 10.9×10¹⁴ cations/cm²", "family": "thinner and thicker dipole layers between amorphous silica and largely crystalline hafnia", "design": {"dopant": "Na", "codopant": "Tc", "share": 50, "cations": 12}, "added_cations_1e14_per_cm2": {"Na": 5.44, "Tc": 5.44}, "method": "Learned potentials made this structure. NEP89 quenched the two films, and PET-MAD relaxed them, and then, with every mass set to 25 u, melted the middle of the stack at 5000 K, held it at 3200 K for 4.5 ps, cooled it to 1400 K in 9 ps and then to 100 K, and relaxed it. r²SCAN at 500 eV (PAW, Γ point, dipole correction) then relaxed it for up to 12 steps, towards 0.12 eV/Å. Atoms tagged 0 stayed where the potentials put them, and those tagged 2 moved as one body. The undoped stacks' and crystalline oxides' values were calculated beforehand in the DFT code, with the same PAW files. A threshold shift is the vacuum step of a blank, which is the same stack with a layer of HfO₂, less this stack's. In trials with Tc alone, at eight cations a cell, no chain of bonds joined the silica to the hafnia in 8 of 11 cells. The shift of such a cell is that of two separate faces with the oxide between them, and not of a bonded gate stack. The blank's layer has as many cations as this one. What HSE06 adds to the blank is taken from a blank with eight. No cell was tested for whether bonds still join the silica to the hafnia.", "check_against_measurements": "At this dose the method failed its check. With La, Al and Y, mean shifts from the blank were 0.37 V off, where predicting no shift gives 0.29, though the three came out in the measured order. From the stack with no layer, which wasn't the check's zero, they were 0.20 V off. The measured values were interpolated or scaled from other doses, and the other elements and quantities are unchecked at this one. No measured shift was compared for Na. No measured shift was compared for Tc.", "limits": "There is no silicon channel, gate metal or fixed charge, and the layer was put at the interface by hand. The potentials have no explicit long-range electrostatics. PET-MAD's energies favour large dipoles more than r²SCAN's do, so it probably exaggerates differences between layers. The slab's free faces can set its gap. The melt's height is fixed by an assumed volume for each oxide, which the added thickness mostly repeats.", "note": "This is one small glass. Its step scatters from glass to glass by 0.6 to 1.2 V, depending on the layer, so only the mean of many is a prediction. A state's shares are as the DFT code divides it among the atoms, and another division would give other shares.", "zero_of_the_shifts": "The blank only adds HfO₂ to HfO₂, which should shift nothing, yet its vacuum step lies 0.41 ± 0.05 V from that of the stack with no layer, for an unknown cause. So the zero of these shifts is unsure by about that much, and those from the blank were mostly more negative than the measured ones.", "left_out_of_the_mean_because": "the gap was under 0.2 eV", "r2SCAN": {"vacuum_step_hafnia_less_silica_eV": -0.712, "slab_gap_eV": 0.101, "highest_filled_state_shares": {"O": 0.41, "Si": 0.0, "Hf": 0.01, "Na": 0.0, "Tc": 0.58}, "lowest_empty_state_shares": {"O": 0.49, "Si": 0.01, "Hf": 0.01, "Na": 0.0, "Tc": 0.49}, "threshold_shift_V": -0.032, "largest_force_left_eV_per_angstrom": 0.578, "dopants": {"Na": {"effective_coordination_number": 4.17, "oxygen_bond_angstrom": 2.366, "share_of_its_oxygens_on_Si": 0.25, "share_of_its_oxygens_on_Hf": 0.29}, "Tc": {"effective_coordination_number": 3.9, "oxygen_bond_angstrom": 1.735, "share_of_its_oxygens_on_Si": 0.04, "share_of_its_oxygens_on_Hf": 0.3}}, "Si_O_Si_bridges": 45, "oxygens_on_one_Si": 6, "O_O_bonds": 1}, "structure_from_the_learned_potentials": {"cell_angstrom": [10.5, 10.5, 32.0], "elements": "O O O Si O Si O Si O O O Si Si O Si O Si O O Si O O O Si Si O O O Si Si O Si O Si O Si O Si O Si O O Si O Si O O O O Si O O O O O O O O O O Si O Si O Si O O O O O Si O Hf Hf O Hf O O O O O O Hf O Hf Hf O Hf O Hf O O O O O Hf Hf Hf O O Hf O Hf O O O O Hf Hf O O O Hf O O O Hf O O Hf O O O Hf O O O O O O Hf O Hf O O O Hf O O Hf O O Hf O O O O Na O Tc O O O O O O Na Tc O Tc O Tc O Tc O O O Na Tc O O O O O O Na Na O Na O", "tags": "111010011010001111101001000000111001010101100100101101010011110010001110222112122122121111221112111212121121212122121122212221212111212212121221111111111111111111111111111111111111", "positions_angstrom": [[2.034, 7.469, 11.884], [4.476, 0.467, 9.841], [6.135, 8.725, 9.685], [3.048, 6.274, 8.447], [6.265, 6.182, 10.045], [3.704, 4.766, 5.982], [3.866, 1.414, 7.492], [3.322, 10.373, 10.826], [4.533, 8.148, 16.576], [5.513, 8.206, 5.367], [7.11, 5.789, 12.385], [8.765, 9.824, 6.3], [5.03, 0.634, 8.309], [2.208, 0.648, 5.543], [4.4, 7.162, 15.195], [0.38, 6.034, 15.243], [5.695, 7.285, 9.021], [7.851, 10.16, 10.969], [9.043, 1.658, 9.752], [8.962, 6.721, 6.491], [5.878, 7.129, 14.48], [8.94, 5.704, 7.77], [10.147, 10.12, 5.455], [3.416, 7.892, 12.559], [7.987, 1.631, 8.286], [7.657, 6.452, 5.52], [0.04, 3.918, 8.928], [5.44, 9.821, 7.417], [5.764, 9.775, 5.81], [8.961, 4.293, 8.567], [3.861, 9.356, 11.959], [7.231, 8.645, 10.869], [1.072, 1.398, 9.098], [3.611, 1.467, 5.892], [2.461, 5.691, 5.379], [6.101, 6.954, 12.877], [8.666, 0.412, 7.489], [1.025, 1.517, 12.269], [1.766, 6.825, 7.625], [1.049, 10.249, 9.056], [6.324, 6.992, 7.564], [8.137, 4.525, 9.925], [1.623, 5.956, 11.284], [6.371, 1.542, 8.359], [6.106, 6.777, 5.959], [10.199, 0.494, 11.976], [8.414, 3.063, 7.637], [5.112, 5.533, 5.556], [2.271, 9.623, 9.86], [1.471, 6.856, 6.016], [8.315, 7.508, 10.538], [10.146, 9.754, 9.685], [4.819, 0.511, 5.215], [2.45, 0.984, 11.662], [8.879, 8.308, 6.896], [3.954, 5.737, 15.636], [3.632, 4.993, 7.602], [3.628, 3.132, 5.569], [4.571, 6.773, 12.297], [0.516, 2.755, 11.292], [9.309, 0.177, 10.676], [6.634, 8.4, 12.35], [1.202, 9.896, 5.962], [1.726, 8.403, 5.482], [7.871, 5.912, 10.871], [1.096, 9.805, 7.566], [4.09, 7.516, 8.645], [7.354, 10.024, 5.483], [1.035, 1.75, 13.809], [2.485, 5.786, 9.889], [0.184, 2.561, 9.746], [10.402, 6.494, 5.749], [4.176, 9.366, 26.351], [9.433, 9.361, 26.363], [5.323, 0.613, 26.785], [2.925, 9.184, 22.651], [4.282, 4.086, 22.643], [0.396, 2.361, 24.966], [1.832, 9.504, 21.007], [5.648, 5.865, 24.966], [5.319, 4.116, 26.78], [4.834, 0.115, 15.494], [4.172, 5.862, 26.35], [8.179, 2.361, 24.78], [6.097, 0.517, 21.208], [1.514, 0.613, 25.248], [4.227, 7.56, 22.948], [0.47, 4.056, 21.348], [10.293, 8.676, 14.985], [8.416, 9.203, 22.715], [0.399, 9.363, 24.968], [8.174, 5.865, 24.779], [2.025, 0.646, 23.039], [1.74, 4.034, 23.106], [1.815, 2.452, 21.051], [1.509, 7.612, 25.244], [5.719, 4.339, 21.246], [3.064, 2.47, 22.645], [4.699, 9.603, 21.697], [2.883, 0.618, 26.724], [4.359, 1.923, 19.111], [0.076, 7.607, 26.778], [3.028, 5.881, 22.558], [5.318, 7.613, 26.782], [2.207, 5.007, 17.672], [6.893, 2.522, 21.2], [8.137, 0.613, 26.742], [5.654, 7.689, 21.542], [4.173, 2.362, 26.353], [7.196, 0.665, 23.06], [2.922, 5.86, 24.761], [5.166, 8.135, 19.362], [1.51, 4.111, 25.246], [2.928, 9.374, 24.763], [7.1, 1.711, 15.122], [5.654, 9.366, 24.971], [8.363, 5.921, 22.648], [9.45, 7.546, 22.402], [2.879, 4.114, 26.719], [9.431, 2.359, 26.363], [0.394, 5.86, 24.963], [6.954, 7.573, 23.167], [8.133, 7.614, 26.736], [6.764, 4.114, 25.262], [0.076, 4.11, 26.781], [7.004, 4.188, 23.101], [2.926, 2.361, 24.762], [9.778, 2.248, 21.343], [2.88, 7.615, 26.714], [9.548, 4.284, 22.805], [8.274, 2.533, 22.644], [9.138, 0.303, 16.807], [9.428, 5.859, 26.362], [4.308, 1.657, 21.214], [8.133, 4.112, 26.736], [8.183, 9.371, 24.78], [0.722, 0.67, 21.231], [0.08, 0.61, 26.783], [1.762, 7.568, 23.107], [6.768, 0.614, 25.265], [8.342, 6.968, 15.742], [5.653, 2.363, 24.972], [6.763, 7.614, 25.263], [4.494, 6.042, 21.056], [9.459, 5.496, 20.521], [5.9, 0.764, 19.269], [5.1, 2.432, 17.082], [0.646, 7.563, 20.893], [6.996, 5.976, 21.111], [0.023, 10.173, 17.553], [3.57, 10.274, 18.356], [1.364, 0.085, 16.592], [9.464, 5.671, 11.724], [0.031, 6.007, 10.741], [4.562, 2.557, 14.322], [2.565, 7.727, 18.562], [4.901, 4.881, 17.516], [9.977, 7.284, 15.943], [3.387, 8.06, 14.209], [3.956, 8.604, 18.227], [1.886, 4.903, 12.412], [1.332, 3.576, 17.822], [9.886, 10.416, 22.407], [5.444, 1.703, 15.509], [4.91, 3.734, 19.508], [9.809, 5.926, 17.738], [0.257, 3.663, 19.185], [9.575, 0.62, 14.484], [8.603, 5.955, 18.997], [1.7, 5.605, 21.087], [10.426, 8.376, 17.568], [7.308, 4.977, 18.479], [0.18, 0.304, 19.186], [2.483, 2.277, 18.14], [7.191, 9.253, 21.128], [2.643, 0.132, 14.57], [10.499, 4.371, 13.377], [0.468, 3.243, 16.409], [3.306, 4.441, 13.919], [8.137, 7.57, 19.034]]}, "structure_after_r2SCAN": {"cell_angstrom": [10.5, 10.5, 32.0], "elements": "O O O Si O Si O Si O O O Si Si O Si O Si O O Si O O O Si Si O O O Si Si O Si O Si O Si O Si O Si O O Si O Si O O O O Si O O O O O O O O O O Si O Si O Si O O O O O Si O Hf Hf O Hf O O O O O O Hf O Hf Hf O Hf O Hf O O O O O Hf Hf Hf O O Hf O Hf O O O O Hf Hf O O O Hf O O O Hf O O Hf O O O Hf O O O O O O Hf O Hf O O O Hf O O Hf O O Hf O O O O Na O Tc O O O O O O Na Tc O Tc O Tc O Tc O O O Na Tc O O O O O O Na Na O Na O", "tags": "111010011010001111101001000000111001010101100100101101010011110010001110222112122122121111221112111212121121212122121122212221212111212212121221111111111111111111111111111111111111", "positions_angstrom": [[2.042, 7.478, 11.796], [4.498, 0.479, 9.84], [6.134, 8.727, 9.68], [3.048, 6.274, 8.447], [6.278, 6.174, 10.013], [3.704, 4.766, 5.982], [3.866, 1.414, 7.492], [3.328, 10.393, 10.81], [4.601, 8.287, 16.395], [5.513, 8.206, 5.367], [7.132, 5.782, 12.34], [8.765, 9.824, 6.3], [5.03, 0.634, 8.309], [2.208, 0.648, 5.543], [4.401, 7.153, 15.13], [0.637, 6.683, 15.176], [5.696, 7.289, 9.019], [7.867, 10.167, 10.95], [9.046, 1.664, 9.746], [8.962, 6.721, 6.491], [5.868, 7.063, 14.413], [8.94, 5.704, 7.77], [10.147, 10.12, 5.455], [3.432, 7.872, 12.476], [7.987, 1.631, 8.286], [7.657, 6.452, 5.52], [0.04, 3.918, 8.928], [5.44, 9.821, 7.417], [5.764, 9.775, 5.81], [8.961, 4.293, 8.567], [3.852, 9.366, 11.935], [7.245, 8.656, 10.853], [1.069, 1.407, 9.073], [3.611, 1.467, 5.892], [2.461, 5.691, 5.379], [6.105, 6.934, 12.82], [8.666, 0.412, 7.489], [1.056, 1.564, 12.269], [1.766, 6.825, 7.625], [1.054, 10.261, 9.054], [6.324, 6.992, 7.564], [8.138, 4.524, 9.918], [1.617, 5.948, 11.262], [6.371, 1.542, 8.359], [6.106, 6.777, 5.959], [10.216, 0.548, 11.97], [8.414, 3.063, 7.637], [5.112, 5.533, 5.556], [2.294, 9.642, 9.827], [1.471, 6.856, 6.016], [8.317, 7.52, 10.484], [10.161, 9.767, 9.701], [4.819, 0.511, 5.215], [2.459, 1.012, 11.616], [8.879, 8.308, 6.896], [3.973, 5.757, 15.676], [3.632, 4.993, 7.602], [3.628, 3.132, 5.569], [4.602, 6.795, 12.173], [0.551, 2.784, 11.275], [9.324, 0.198, 10.687], [6.663, 8.388, 12.33], [1.202, 9.896, 5.962], [1.726, 8.403, 5.482], [7.889, 5.922, 10.841], [1.096, 9.805, 7.566], [4.09, 7.516, 8.645], [7.354, 10.024, 5.483], [1.134, 1.727, 13.812], [2.493, 5.746, 9.874], [0.197, 2.568, 9.747], [10.402, 6.494, 5.749], [4.585, 9.231, 26.091], [9.842, 9.226, 26.103], [5.732, 0.478, 26.525], [3.282, 9.065, 22.393], [4.666, 3.95, 22.406], [0.806, 2.226, 24.706], [2.147, 9.371, 20.8], [6.057, 5.73, 24.706], [5.728, 3.981, 26.52], [4.808, 0.352, 14.902], [4.581, 5.728, 26.09], [8.588, 2.226, 24.52], [6.476, 0.388, 20.947], [1.923, 0.478, 24.988], [4.612, 7.441, 22.681], [0.85, 3.951, 21.086], [10.274, 9.331, 15.444], [8.806, 9.09, 22.455], [0.808, 9.228, 24.708], [8.583, 5.73, 24.519], [2.405, 0.526, 22.797], [2.123, 3.904, 22.842], [2.204, 2.336, 20.765], [1.918, 7.477, 24.984], [6.114, 4.182, 21.03], [3.425, 2.338, 22.38], [5.059, 9.478, 21.426], [3.292, 0.483, 26.464], [4.734, 1.823, 18.885], [0.485, 7.472, 26.518], [3.416, 5.756, 22.295], [5.727, 7.478, 26.522], [2.826, 5.196, 18.002], [7.307, 2.38, 20.949], [8.546, 0.478, 26.482], [6.027, 7.575, 21.285], [4.582, 2.228, 26.093], [7.529, 0.538, 22.824], [3.331, 5.724, 24.502], [5.371, 8.002, 19.114], [1.919, 3.976, 24.986], [3.336, 9.239, 24.503], [7.309, 1.572, 14.721], [6.063, 9.231, 24.711], [8.79, 5.794, 22.375], [9.847, 7.451, 22.135], [3.288, 3.979, 26.459], [9.84, 2.224, 26.103], [0.803, 5.725, 24.703], [7.345, 7.428, 22.896], [8.542, 7.479, 26.476], [7.173, 3.979, 25.002], [0.485, 3.975, 26.521], [7.416, 4.051, 22.842], [3.335, 2.226, 24.502], [10.158, 2.203, 21.017], [3.289, 7.48, 26.454], [9.952, 4.152, 22.58], [8.695, 2.379, 22.375], [9.714, 1.03, 16.755], [9.837, 5.724, 26.102], [4.703, 1.542, 20.98], [8.542, 3.977, 26.476], [8.592, 9.236, 24.52], [1.061, 0.572, 20.93], [0.489, 0.475, 26.523], [2.16, 7.432, 22.868], [7.177, 0.479, 25.006], [8.376, 7.303, 15.77], [6.062, 2.228, 24.712], [7.172, 7.479, 25.003], [4.907, 5.898, 20.826], [9.836, 5.38, 20.318], [6.273, 0.665, 19.016], [5.524, 2.281, 16.824], [0.991, 7.441, 20.414], [7.405, 5.809, 20.832], [0.365, 10.369, 17.245], [3.835, 10.303, 18.362], [1.924, 0.051, 16.576], [9.474, 5.719, 11.684], [0.041, 6.012, 10.693], [4.997, 3.005, 14.17], [2.695, 7.838, 18.472], [5.309, 4.879, 17.363], [10.004, 7.627, 16.044], [3.386, 8.003, 14.119], [4.122, 8.626, 18.099], [1.836, 4.953, 12.452], [1.918, 3.829, 17.632], [10.16, 10.448, 22.166], [5.675, 1.79, 15.143], [5.32, 3.614, 19.281], [10.006, 5.922, 17.572], [0.689, 3.647, 18.838], [9.535, 0.796, 14.44], [8.827, 5.823, 18.849], [2.093, 5.497, 20.83], [10.481, 8.557, 17.654], [7.588, 4.82, 18.236], [0.558, 0.271, 18.994], [2.994, 2.446, 17.766], [7.557, 9.132, 20.881], [2.57, -0.114, 14.414], [10.435, 4.984, 13.639], [1.302, 3.903, 16.043], [2.925, 4.295, 14.24], [8.292, 7.427, 18.902]]}, "run_times": ["melt and quench of 2 cells with the learned potential PET-MAD, 64 runs (180 atoms): 3,535 to 6,091 s each on 4 vCPUs (AMD EPYC).", "r²SCAN relaxation, 128 runs (180 atoms): 208 to 1,401 s each on 16 vCPUs (AMD EPYC, Intel Xeon).", "HSE06 single point (180 atoms): 2,008 s on 16 vCPUs (AMD EPYC)."]}